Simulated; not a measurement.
{"material": "amorphous Mg₀.₇Y₀.₃O₁.₁₅ on 4H-SiC", "family": "amorphous insulators on GaN and silicon carbide", "design": {"channel": "4H-SiC", "host": "Mg", "guest": "Y", "share": 0.3, "nitrogen": 0}, "what": "one periodic stack of amorphous Mg₀.₇Y₀.₃O₁.₁₅ and 4H-SiC(0001), with two interfaces", "formula": "Mg37Y16C120H24O73Si120", "method": "Quenched from the melt with the learned potential PET-MAD, and partly relaxed in r²SCAN with the channel's inner planes held. The barriers use this stack's line-up, HSE06 edges for the channel, and dielectric-dependent PBE0 edges for the vibrating glass. The channel is two mirrored halves, whose backs are capped with hydrogen and face each other across a gap.", "check_against_measurements": {"summary": "Barriers for holes were compared with 18 photoemission values from three groups, mostly of simple oxides on GaN. A change of insulator within one group's values was 0.63 eV off, against 1.03 eV for predicting no change, but among the metal oxides alone it was hardly better than predicting no change. Barriers for electrons failed the same check (1.6 eV off, no better than no change), and oxynitrides, the interface's own dipole and the other properties are unchecked.", "properties": {"barrier for holes": {"bar": "missed, with an error in a change of 0.63 eV, where 0.5 was allowed and predicting no change gives 1.03", "least_change_taken_as_resolved": "0.65 eV"}}, "failed": {"barrier for electrons": "an error in a change of 1.63 eV, against a bar of 0.50 and 1.60 for predicting no change"}}, "known_limit": "Against 12 measured cases on GaN and SiC, ten of this method's conduction edges were within about 0.8 eV, as often high as low. MgO's was about 3 eV too low, and that of an oxide of Al and Ti 1.5 eV too high. So a change in the barrier for electrons between insulators was no better than predicting none.", "caveats": ["By our own rule, a cell is partly crystallised if its cations' strongest Bragg peak is over half a perfect crystal's. Glassy ones have 0.15 to 0.4 of it, and some lie between.", "The hybrid's gaps of these glasses can miss those of real films by about 2 eV either way. Silica's is 9.9 eV against a measured 8.9 (Afanas'ev and Stesmans, 2000), and MgO's barriers on GaN are 2.3 eV for holes and 0.1 for electrons, against a measured 1.2 and 2.8 (Supardan and colleagues, 2019)."], "why_null": "On GaN, this method put the conduction edge about 3 eV too low for MgO, and 1.5 eV too high for an oxide of Al and Ti, so it gives no barrier for electrons for insulators like those.", "quench_ps": 14.1, "partly_crystallised": false, "strongest_bragg_peak_of_the_cations": 0.315, "barriers_ev": {"electrons": null, "holes": 2.869}, "r2scan_gap_at_one_k_point_ev": 2.099, "largest_force_left_ev_angstrom": 0.059, "structure_from_learned_potential": {"lattice_angstrom": [[9.228, 5.328, 0.0], [-9.228, 5.328, 0.0], [0.0, 0.0, 46.335]], "sites_fractional": [["Si", 0.0032, 0.5018, 0.5916], ["Si", 0.1665, 0.8345, 0.591], ["Si", 0.0017, 0.0015, 0.5919], ["Si", 0.168, 0.3338, 0.5925], ["Si", 0.3352, 0.6652, 0.5914], ["Si", 0.3345, 0.1672, 0.592], ["Si", 0.5015, 0.501, 0.5919], ["Si", 0.6674, 0.8332, 0.5921], ["Si", 0.5039, 0.0029, 0.5906], ["Si", 0.6675, 0.3346, 0.5903], ["Si", 0.8348, 0.6674, 0.5916], ["Si", 0.8369, 0.1686, 0.5911], ["C", 0.169, 0.6681, 0.5782], ["C", 0.3349, 0.0011, 0.5781], ["C", 0.1682, 0.1678, 0.5784], ["C", 0.3344, 0.4993, 0.5782], ["C", 0.501, 0.8335, 0.5782], ["C", 0.5001, 0.334, 0.578], ["C", 0.6677, 0.6671, 0.5782], ["C", 0.8343, 0.0002, 0.5783], ["C", 0.6698, 0.1685, 0.5774], ["C", 0.8361, 0.5015, 0.578], ["C", 0.0003, 0.8344, 0.5779], ["C", 0.0031, 0.3353, 0.5781], ["Si", 0.167, 0.6668, 0.5372], ["Si", 0.3334, 0.0003, 0.5371], ["Si", 0.1669, 0.167, 0.5374], ["Si", 0.3333, 0.4996, 0.5373], ["Si", 0.5001, 0.8332, 0.5372], ["Si", 0.4996, 0.3334, 0.5371], ["Si", 0.6668, 0.6667, 0.5373], ["Si", 0.8334, 0.9998, 0.5373], ["Si", 0.6673, 0.1669, 0.5368], ["Si", 0.8339, 0.5004, 0.5371], ["Si", 0.9998, 0.8336, 0.5371], ["Si", 0.0007, 0.3337, 0.5372], ["C", 0.1667, 0.5, 0.5236], ["C", 0.3333, 0.8333, 0.5236], ["C", 0.1667, 1.0, 0.5236], ["C", 0.3333, 0.3333, 0.5236], ["C", 0.5, 0.6667, 0.5236], ["C", 0.5, 0.1667, 0.5236], ["C", 0.6667, 0.5, 0.5236], ["C", 0.8333, 0.8333, 0.5236], ["C", 0.6667, 1.0, 0.5236], ["C", 0.8333, 0.3333, 0.5236], ["C", 0.0, 0.6667, 0.5236], ["C", 0.0, 0.1667, 0.5236], ["Si", 0.1667, 0.5, 0.4828], ["Si", 0.3333, 0.8333, 0.4828], ["Si", 0.1667, 1.0, 0.4828], ["Si", 0.3333, 0.3333, 0.4828], ["Si", 0.5, 0.6667, 0.4828], ["Si", 0.5, 0.1667, 0.4828], ["Si", 0.6667, 0.5, 0.4828], ["Si", 0.8333, 0.8333, 0.4828], ["Si", 0.6667, 1.0, 0.4828], ["Si", 0.8333, 0.3333, 0.4828], ["Si", 0.0, 0.6667, 0.4828], ["Si", 0.0, 0.1667, 0.4828], ["C", 0.1667, 0.6667, 0.4691], ["C", 0.3333, 0.0, 0.4691], ["C", 0.1667, 0.1667, 0.4691], ["C", 0.3333, 0.5, 0.4691], ["C", 0.5, 0.8333, 0.4691], ["C", 0.5, 0.3333, 0.4691], ["C", 0.6667, 0.6667, 0.4691], ["C", 0.8333, 0.0, 0.4691], ["C", 0.6667, 0.1667, 0.4691], ["C", 0.8333, 0.5, 0.4691], ["C", 0.0, 0.8333, 0.4691], ["C", 0.0, 0.3333, 0.4691], ["Si", 0.1667, 0.6667, 0.4284], ["Si", 0.3333, 0.0, 0.4284], ["Si", 0.1667, 0.1667, 0.4284], ["Si", 0.3333, 0.5, 0.4284], ["Si", 0.5, 0.8333, 0.4284], ["Si", 0.5, 0.3333, 0.4284], ["Si", 0.6667, 0.6667, 0.4284], ["Si", 0.8333, 0.0, 0.4284], ["Si", 0.6667, 0.1667, 0.4284], ["Si", 0.8333, 0.5, 0.4284], ["Si", 0.0, 0.8333, 0.4284], ["Si", 0.0, 0.3333, 0.4284], ["C", 1.0, 0.5, 0.4149], ["C", 0.1667, 0.8333, 0.4149], ["C", 0.0, 0.0, 0.4149], ["C", 0.1667, 0.3333, 0.4149], ["C", 0.3333, 0.6667, 0.4149], ["C", 0.3333, 0.1667, 0.4149], ["C", 0.5, 0.5, 0.4149], ["C", 0.6667, 0.8333, 0.4149], ["C", 0.5, 1.0, 0.4149], ["C", 0.6667, 0.3333, 0.4149], ["C", 0.8333, 0.6667, 0.4149], ["C", 0.8333, 0.1667, 0.4149], ["Si", 1.0, 0.5, 0.3741], ["Si", 0.1667, 0.8333, 0.3741], ["Si", 0.0, 0.0, 0.3741], ["Si", 0.1667, 0.3333, 0.3741], ["Si", 0.3333, 0.6667, 0.3741], ["Si", 0.3333, 0.1667, 0.3741], ["Si", 0.5, 0.5, 0.3741], ["Si", 0.6667, 0.8333, 0.3741], ["Si", 0.5, 1.0, 0.3741], ["Si", 0.6667, 0.3333, 0.3741], ["Si", 0.8333, 0.6667, 0.3741], ["Si", 0.8333, 0.1667, 0.3741], ["C", 0.1667, 0.6667, 0.3605], ["C", 0.3333, 0.0, 0.3605], ["C", 0.1667, 0.1667, 0.3605], ["C", 0.3333, 0.5, 0.3605], ["C", 0.5, 0.8333, 0.3605], ["C", 0.5, 0.3333, 0.3605], ["C", 0.6667, 0.6667, 0.3605], ["C", 0.8333, 0.0, 0.3605], ["C", 0.6667, 0.1667, 0.3605], ["C", 0.8333, 0.5, 0.3605], ["C", 0.0, 0.8333, 0.3605], ["C", 0.0, 0.3333, 0.3605], ["H", 0.1667, 0.6667, 0.3374], ["H", 0.3333, 0.0, 0.3374], ["H", 0.1667, 0.1667, 0.3374], ["H", 0.3333, 0.5, 0.3374], ["H", 0.5, 0.8333, 0.3374], ["H", 0.5, 0.3333, 0.3374], ["H", 0.6667, 0.6667, 0.3374], ["H", 0.8333, 0.0, 0.3374], ["H", 0.6667, 0.1667, 0.3374], ["H", 0.8333, 0.5, 0.3374], ["H", 0.0, 0.8333, 0.3374], ["H", 0.0, 0.3333, 0.3374], ["Si", 0.0005, 0.5019, 0.9994], ["Si", 0.1691, 0.8367, 0.9996], ["Si", 0.0014, 0.0044, 0.9994], ["Si", 0.1707, 0.3385, 0.0002], ["Si", 0.3359, 0.668, 0.0], ["Si", 0.3356, 0.1695, 0.9994], ["Si", 0.5021, 0.5026, 0.9993], ["Si", 0.6694, 0.8393, 0.9999], ["Si", 0.4977, 0.0023, 0.0005], ["Si", 0.6704, 0.3388, 0.9999], ["Si", 0.8353, 0.67, 0.9996], ["Si", 0.8352, 0.1688, 0.9995], ["C", 0.1686, 0.6687, 0.013], ["C", 0.3335, 0.003, 0.0138], ["C", 0.169, 0.1702, 0.013], ["C", 0.3366, 0.503, 0.0136], ["C", 0.5004, 0.8362, 0.0135], ["C", 0.5024, 0.3365, 0.0132], ["C", 0.6677, 0.6699, 0.0129], ["C", 0.8355, 0.0038, 0.0136], ["C", 0.6678, 0.1691, 0.0128], ["C", 0.8353, 0.5033, 0.0136], ["C", 0.002, 0.837, 0.013], ["C", 0.0014, 0.3349, 0.0133], ["Si", 0.1669, 0.667, 0.054], ["Si", 0.3332, 0.0005, 0.0544], ["Si", 0.167, 0.1671, 0.0541], ["Si", 0.334, 0.5005, 0.0544], ["Si", 0.4998, 0.8337, 0.0543], ["Si", 0.5005, 0.334, 0.0541], ["Si", 0.6667, 0.6671, 0.054], ["Si", 0.8338, 0.0007, 0.0543], ["Si", 0.667, 0.1671, 0.0541], ["Si", 0.8336, 0.5005, 0.0542], ["Si", 0.0003, 0.834, 0.054], ["Si", 0.0001, 0.3334, 0.0542], ["C", 0.1667, 0.5, 0.0678], ["C", 0.3333, 0.8333, 0.0678], ["C", 0.1667, 1.0, 0.0678], ["C", 0.3333, 0.3333, 0.0678], ["C", 0.5, 0.6667, 0.0678], ["C", 0.5, 0.1667, 0.0678], ["C", 0.6667, 0.5, 0.0678], ["C", 0.8333, 0.8333, 0.0678], ["C", 0.6667, 1.0, 0.0678], ["C", 0.8333, 0.3333, 0.0678], ["C", 0.0, 0.6667, 0.0678], ["C", 0.0, 0.1667, 0.0678], ["Si", 0.1667, 0.5, 0.1087], ["Si", 0.3333, 0.8333, 0.1087], ["Si", 0.1667, 1.0, 0.1087], ["Si", 0.3333, 0.3333, 0.1087], ["Si", 0.5, 0.6667, 0.1087], ["Si", 0.5, 0.1667, 0.1087], ["Si", 0.6667, 0.5, 0.1087], ["Si", 0.8333, 0.8333, 0.1087], ["Si", 0.6667, 1.0, 0.1087], ["Si", 0.8333, 0.3333, 0.1087], ["Si", 0.0, 0.6667, 0.1087], ["Si", 0.0, 0.1667, 0.1087], ["C", 0.1667, 0.6667, 0.1223], ["C", 0.3333, 0.0, 0.1223], ["C", 0.1667, 0.1667, 0.1223], ["C", 0.3333, 0.5, 0.1223], ["C", 0.5, 0.8333, 0.1223], ["C", 0.5, 0.3333, 0.1223], ["C", 0.6667, 0.6667, 0.1223], ["C", 0.8333, 0.0, 0.1223], ["C", 0.6667, 0.1667, 0.1223], ["C", 0.8333, 0.5, 0.1223], ["C", 0.0, 0.8333, 0.1223], ["C", 0.0, 0.3333, 0.1223], ["Si", 0.1667, 0.6667, 0.163], ["Si", 0.3333, 0.0, 0.163], ["Si", 0.1667, 0.1667, 0.163], ["Si", 0.3333, 0.5, 0.163], ["Si", 0.5, 0.8333, 0.163], ["Si", 0.5, 0.3333, 0.163], ["Si", 0.6667, 0.6667, 0.163], ["Si", 0.8333, 0.0, 0.163], ["Si", 0.6667, 0.1667, 0.163], ["Si", 0.8333, 0.5, 0.163], ["Si", 0.0, 0.8333, 0.163], ["Si", 0.0, 0.3333, 0.163], ["C", 1.0, 0.5, 0.1765], ["C", 0.1667, 0.8333, 0.1765], ["C", 0.0, 0.0, 0.1765], ["C", 0.1667, 0.3333, 0.1765], ["C", 0.3333, 0.6667, 0.1765], ["C", 0.3333, 0.1667, 0.1765], ["C", 0.5, 0.5, 0.1765], ["C", 0.6667, 0.8333, 0.1765], ["C", 0.5, 1.0, 0.1765], ["C", 0.6667, 0.3333, 0.1765], ["C", 0.8333, 0.6667, 0.1765], ["C", 0.8333, 0.1667, 0.1765], ["Si", 1.0, 0.5, 0.2174], ["Si", 0.1667, 0.8333, 0.2174], ["Si", 0.0, 0.0, 0.2174], ["Si", 0.1667, 0.3333, 0.2174], ["Si", 0.3333, 0.6667, 0.2174], ["Si", 0.3333, 0.1667, 0.2174], ["Si", 0.5, 0.5, 0.2174], ["Si", 0.6667, 0.8333, 0.2174], ["Si", 0.5, 1.0, 0.2174], ["Si", 0.6667, 0.3333, 0.2174], ["Si", 0.8333, 0.6667, 0.2174], ["Si", 0.8333, 0.1667, 0.2174], ["C", 0.1667, 0.6667, 0.231], ["C", 0.3333, 0.0, 0.231], ["C", 0.1667, 0.1667, 0.231], ["C", 0.3333, 0.5, 0.231], ["C", 0.5, 0.8333, 0.231], ["C", 0.5, 0.3333, 0.231], ["C", 0.6667, 0.6667, 0.231], ["C", 0.8333, 0.0, 0.231], ["C", 0.6667, 0.1667, 0.231], ["C", 0.8333, 0.5, 0.231], ["C", 0.0, 0.8333, 0.231], ["C", 0.0, 0.3333, 0.231], ["H", 0.1667, 0.6667, 0.2541], ["H", 0.3333, 0.0, 0.2541], ["H", 0.1667, 0.1667, 0.2541], ["H", 0.3333, 0.5, 0.2541], ["H", 0.5, 0.8333, 0.2541], ["H", 0.5, 0.3333, 0.2541], ["H", 0.6667, 0.6667, 0.2541], ["H", 0.8333, 0.0, 0.2541], ["H", 0.6667, 0.1667, 0.2541], ["H", 0.8333, 0.5, 0.2541], ["H", 0.0, 0.8333, 0.2541], ["H", 0.0, 0.3333, 0.2541], ["O", 0.9003, 0.6891, 0.8511], ["O", 0.6157, 0.6872, 0.7391], ["Mg", 0.0046, 0.8405, 0.9471], ["O", 0.5125, 0.0105, 0.6262], ["Mg", 0.0538, 0.0083, 0.7621], ["O", 0.8387, 0.6728, 0.9644], ["O", 0.6626, 0.1622, 0.6744], ["Mg", 0.8297, 0.3334, 0.647], ["O", 0.1737, 0.8414, 0.9642], ["O", 0.675, 0.6714, 0.6777], ["Y", 0.7166, 0.8767, 0.709], ["O", 0.3453, 0.0139, 0.6806], ["Y", 0.1262, 0.3364, 0.882], ["Mg", 0.8781, 0.3671, 0.8315], ["Y", 0.8012, 0.1131, 0.7668], ["Mg", 0.5118, 0.1824, 0.6519], ["Y", 0.5818, 0.0132, 0.876], ["O", 0.3322, 0.5024, 0.9015], ["O", 0.6486, 0.6485, 0.9149], ["Mg", 0.2423, 0.6616, 0.8316], ["O", 0.0048, 0.0038, 0.6274], ["Mg", 0.6892, 0.5183, 0.9401], ["O", 0.9361, 0.2415, 0.8088], ["O", 0.0768, 0.5009, 0.8539], ["O", 0.0163, 0.8444, 0.904], ["O", 0.511, 0.8345, 0.681], ["O", 0.8373, 0.996, 0.673], ["Mg", 0.343, 0.0106, 0.8288], ["O", 0.7055, 0.9252, 0.7976], ["O", 0.3285, 0.5093, 0.6799], ["O", 0.0037, 0.3367, 0.917], ["Y", 0.2812, 0.8801, 0.7692], ["O", 0.3398, 0.6648, 0.964], ["O", 0.1686, 0.3348, 0.6283], ["Mg", 0.1621, 0.0073, 0.6526], ["O", 0.7421, 0.919, 0.8587], ["O", 0.6662, 0.3351, 0.6256], ["O", 0.2079, 0.8104, 0.8155], ["Y", 0.0076, 0.6216, 0.8875], ["Y", 0.6083, 0.4992, 0.713], ["Mg", 0.672, 0.4994, 0.651], ["O", 0.5097, 0.8515, 0.9157], ["Mg", 0.8434, 0.8316, 0.6528], ["Mg", 0.1592, 0.5082, 0.9415], ["O", 0.3354, 0.5963, 0.8022], ["O", 0.1794, 0.3474, 0.9645], ["O", 0.5016, 0.5028, 0.9634], ["Mg", 0.9993, 0.7369, 0.8122], ["O", 0.1626, 0.8352, 0.6266], ["Mg", 0.3368, 0.2057, 0.7646], ["O", 0.0085, 0.3303, 0.6808], ["Mg", 0.0174, 0.1823, 0.9435], ["O", 0.8649, 0.514, 0.805], ["Mg", 0.3377, 0.6701, 0.7086], ["Mg", 0.8985, 0.5142, 0.7629], ["O", 0.9573, 0.8896, 0.7974], ["Mg", 0.5102, 0.0029, 0.7038], ["Y", 0.7959, 0.7696, 0.8818], ["Mg", 0.3398, 0.1748, 0.7021], ["Y", 0.1356, 0.4015, 0.7812], ["O", 0.9976, 0.4927, 0.9645], ["Mg", 0.4579, 0.5862, 0.7669], ["O", 0.4884, 0.0029, 0.9646], ["Mg", 0.1598, 0.4934, 0.6544], ["O", 0.5014, 0.3366, 0.6759], ["Mg", 0.3357, 0.327, 0.9408], ["O", 0.0127, 0.8324, 0.6753], ["Mg", 0.6846, 0.0105, 0.6506], ["Mg", 0.9864, 0.6536, 0.6537], ["Mg", 0.5114, 0.1849, 0.9431], ["Y", 0.1299, 0.813, 0.7107], ["Mg", 0.8413, 0.3402, 0.9389], ["O", 0.3814, 0.0411, 0.8692], ["O", 0.8349, 0.6659, 0.6271], ["O", 0.1859, 0.1828, 0.6787], ["Y", 0.3365, 0.8358, 0.6524], ["O", 0.6239, 0.619, 0.7956], ["O", 0.1683, 0.2008, 0.9146], ["O", 0.8268, 0.4797, 0.6744], ["O", 0.6794, 0.0716, 0.7287], ["Y", 0.9187, 0.038, 0.8263], ["O", 0.3468, 0.177, 0.9641], ["Mg", 0.7167, 0.554, 0.8249], ["O", 0.6761, 0.3442, 0.964], ["O", 0.8416, 0.1732, 0.6266], ["Y", 0.184, 0.3418, 0.7113], ["O", 0.4184, 0.7828, 0.8547], ["O", 0.3816, 0.0924, 0.7911], ["O", 0.0005, 0.008, 0.964], ["O", 0.6482, 0.1563, 0.9161], ["O", 0.0563, 0.7179, 0.7558], ["O", 0.7438, 0.4357, 0.7353], ["O", 0.6037, 0.5883, 0.8554], ["O", 0.2783, 0.5252, 0.7424], ["Mg", 0.51, 0.6638, 0.6543], ["Y", 0.1964, 0.0556, 0.8884], ["Mg", 0.5039, 0.4918, 0.8909], ["O", 0.3948, 0.3326, 0.7312], ["Mg", 0.5293, 0.6878, 0.9422], ["O", 0.3352, 0.1659, 0.6277], ["O", 0.197, 0.678, 0.9135], ["O", 0.3527, 0.8438, 0.7283], ["O", 0.0065, 0.5027, 0.6274], ["O", 0.1573, 0.2186, 0.7718], ["Mg", 0.3619, 0.6953, 0.8926], ["Mg", 0.652, 0.0054, 0.9434], ["Mg", 0.0027, 0.1659, 0.6547], ["O", 0.1713, 0.6685, 0.6805], ["Y", 0.5607, 0.7365, 0.8271], ["O", 0.5021, 0.5018, 0.6276], ["O", 0.4952, 0.3246, 0.9116], ["O", 0.8342, 0.1659, 0.9634], ["O", 0.8717, 0.9719, 0.7462], ["O", 0.9531, 0.349, 0.7506], ["Mg", 0.3402, 0.3402, 0.6519], ["O", 0.3357, 0.6586, 0.6273], ["O", 0.2186, 0.0198, 0.7391], ["Y", 0.8171, 0.3167, 0.7076], ["O", 0.8138, 0.4807, 0.9099], ["Mg", 0.3272, 0.8233, 0.9434], ["Mg", 0.7603, 0.7956, 0.7735], ["Mg", 0.656, 0.3111, 0.8904], ["O", 0.7111, 0.2412, 0.8561], ["O", 0.1012, 0.1346, 0.8569], ["O", 0.6658, 0.851, 0.965], ["O", 0.664, 0.8316, 0.6275]]}, "structure_after_r2scan": {"lattice_angstrom": [[9.228, 5.328, 0.0], [-9.228, 5.328, 0.0], [0.0, 0.0, 46.335]], "sites_fractional": [["Si", 0.0008, 0.4993, 0.5916], ["Si", 0.1643, 0.8323, 0.5909], ["Si", 0.9996, 0.9993, 0.5919], ["Si", 0.1659, 0.3315, 0.5924], ["Si", 0.3332, 0.6627, 0.5914], ["Si", 0.3324, 0.1649, 0.592], ["Si", 0.4996, 0.4988, 0.5919], ["Si", 0.6654, 0.8311, 0.5921], ["Si", 0.5019, 0.0007, 0.5907], ["Si", 0.6656, 0.3323, 0.5905], ["Si", 0.8326, 0.6651, 0.5916], ["Si", 0.8346, 0.1661, 0.5912], ["C", 0.1672, 0.666, 0.5783], ["C", 0.3332, 0.9991, 0.5781], ["C", 0.1663, 0.1658, 0.5785], ["C", 0.3327, 0.4974, 0.5782], ["C", 0.4992, 0.8317, 0.5782], ["C", 0.4985, 0.3321, 0.5781], ["C", 0.666, 0.6653, 0.5783], ["C", 0.8325, 0.9983, 0.5783], ["C", 0.6679, 0.1665, 0.5776], ["C", 0.834, 0.4994, 0.578], ["C", 0.9985, 0.8324, 0.578], ["C", 0.001, 0.3331, 0.5782], ["Si", 0.1667, 0.6664, 0.5373], ["Si", 0.3332, 0.9999, 0.5372], ["Si", 0.1666, 0.1666, 0.5375], ["Si", 0.3331, 0.4992, 0.5373], ["Si", 0.4998, 0.8328, 0.5373], ["Si", 0.4994, 0.3331, 0.5372], ["Si", 0.6665, 0.6664, 0.5374], ["Si", 0.8331, 0.9995, 0.5374], ["Si", 0.667, 0.1666, 0.5369], ["Si", 0.8336, 0.5, 0.5372], ["Si", 0.9995, 0.8332, 0.5372], ["Si", 0.0003, 0.3333, 0.5373], ["C", 0.1667, 0.5, 0.5236], ["C", 0.3333, 0.8333, 0.5236], ["C", 0.1667, 1.0, 0.5236], ["C", 0.3333, 0.3333, 0.5236], ["C", 0.5, 0.6667, 0.5236], ["C", 0.5, 0.1667, 0.5236], ["C", 0.6667, 0.5, 0.5236], ["C", 0.8333, 0.8333, 0.5236], ["C", 0.6667, 1.0, 0.5236], ["C", 0.8333, 0.3333, 0.5236], ["C", 0.0, 0.6667, 0.5236], ["C", 0.0, 0.1667, 0.5236], ["Si", 0.1667, 0.5, 0.4828], ["Si", 0.3333, 0.8333, 0.4828], ["Si", 0.1667, 1.0, 0.4828], ["Si", 0.3333, 0.3333, 0.4828], ["Si", 0.5, 0.6667, 0.4828], ["Si", 0.5, 0.1667, 0.4828], ["Si", 0.6667, 0.5, 0.4828], ["Si", 0.8333, 0.8333, 0.4828], ["Si", 0.6667, 1.0, 0.4828], ["Si", 0.8333, 0.3333, 0.4828], ["Si", 0.0, 0.6667, 0.4828], ["Si", 0.0, 0.1667, 0.4828], ["C", 0.1667, 0.6667, 0.4691], ["C", 0.3333, 0.0, 0.4691], ["C", 0.1667, 0.1667, 0.4691], ["C", 0.3333, 0.5, 0.4691], ["C", 0.5, 0.8333, 0.4691], ["C", 0.5, 0.3333, 0.4691], ["C", 0.6667, 0.6667, 0.4691], ["C", 0.8333, 0.0, 0.4691], ["C", 0.6667, 0.1667, 0.4691], ["C", 0.8333, 0.5, 0.4691], ["C", 0.0, 0.8333, 0.4691], ["C", 0.0, 0.3333, 0.4691], ["Si", 0.1667, 0.6667, 0.4284], ["Si", 0.3333, 0.0, 0.4284], ["Si", 0.1667, 0.1667, 0.4284], ["Si", 0.3333, 0.5, 0.4284], ["Si", 0.5, 0.8333, 0.4284], ["Si", 0.5, 0.3333, 0.4284], ["Si", 0.6667, 0.6667, 0.4284], ["Si", 0.8333, 0.0, 0.4284], ["Si", 0.6667, 0.1667, 0.4284], ["Si", 0.8333, 0.5, 0.4284], ["Si", 0.0, 0.8333, 0.4284], ["Si", 0.0, 0.3333, 0.4284], ["C", 1.0, 0.5, 0.4149], ["C", 0.1667, 0.8333, 0.4149], ["C", 0.0, 0.0, 0.4149], ["C", 0.1667, 0.3333, 0.4149], ["C", 0.3333, 0.6667, 0.4149], ["C", 0.3333, 0.1667, 0.4149], ["C", 0.5, 0.5, 0.4149], ["C", 0.6667, 0.8333, 0.4149], ["C", 0.5, 1.0, 0.4149], ["C", 0.6667, 0.3333, 0.4149], ["C", 0.8333, 0.6667, 0.4149], ["C", 0.8333, 0.1667, 0.4149], ["Si", 1.0, 0.5, 0.3741], ["Si", 0.1667, 0.8333, 0.3741], ["Si", 0.0, 0.0, 0.3741], ["Si", 0.1667, 0.3333, 0.3741], ["Si", 0.3333, 0.6667, 0.3741], ["Si", 0.3333, 0.1667, 0.3741], ["Si", 0.5, 0.5, 0.3741], ["Si", 0.6667, 0.8333, 0.3741], ["Si", 0.5, 1.0, 0.3741], ["Si", 0.6667, 0.3333, 0.3741], ["Si", 0.8333, 0.6667, 0.3741], ["Si", 0.8333, 0.1667, 0.3741], ["C", 0.1667, 0.6667, 0.3605], ["C", 0.3333, 0.0, 0.3605], ["C", 0.1667, 0.1667, 0.3605], ["C", 0.3333, 0.5, 0.3605], ["C", 0.5, 0.8333, 0.3605], ["C", 0.5, 0.3333, 0.3605], ["C", 0.6667, 0.6667, 0.3605], ["C", 0.8333, 0.0, 0.3605], ["C", 0.6667, 0.1667, 0.3605], ["C", 0.8333, 0.5, 0.3605], ["C", 0.0, 0.8333, 0.3605], ["C", 0.0, 0.3333, 0.3605], ["H", 0.1667, 0.6667, 0.3374], ["H", 0.3333, 0.0, 0.3374], ["H", 0.1667, 0.1667, 0.3374], ["H", 0.3333, 0.5, 0.3374], ["H", 0.5, 0.8333, 0.3374], ["H", 0.5, 0.3333, 0.3374], ["H", 0.6667, 0.6667, 0.3374], ["H", 0.8333, 0.0, 0.3374], ["H", 0.6667, 0.1667, 0.3374], ["H", 0.8333, 0.5, 0.3374], ["H", 0.0, 0.8333, 0.3374], ["H", 0.0, 0.3333, 0.3374], ["Si", 0.9985, 0.4996, 0.9995], ["Si", 0.1674, 0.8344, 0.9996], ["Si", 0.9995, 0.0019, 0.9995], ["Si", 0.1687, 0.3362, 0.0004], ["Si", 0.334, 0.6656, 0.0001], ["Si", 0.3335, 0.1669, 0.9996], ["Si", 0.5001, 0.5, 0.9996], ["Si", 0.6678, 0.8369, 0.9999], ["Si", 0.4957, 0.9997, 0.0007], ["Si", 0.6683, 0.3361, 0.0001], ["Si", 0.833, 0.6672, 0.9997], ["Si", 0.833, 0.1663, 0.9997], ["C", 0.167, 0.6667, 0.0129], ["C", 0.3317, 0.0007, 0.0139], ["C", 0.1672, 0.168, 0.013], ["C", 0.3348, 0.5009, 0.0137], ["C", 0.499, 0.8341, 0.0135], ["C", 0.5007, 0.3342, 0.0133], ["C", 0.6661, 0.6679, 0.0129], ["C", 0.8339, 0.0016, 0.0136], ["C", 0.666, 0.167, 0.0129], ["C", 0.8336, 0.5012, 0.0136], ["C", 0.0003, 0.8347, 0.0129], ["C", 0.9998, 0.3331, 0.0133], ["Si", 0.1666, 0.6666, 0.054], ["Si", 0.3328, 0.0, 0.0544], ["Si", 0.1667, 0.1667, 0.054], ["Si", 0.3337, 0.5001, 0.0544], ["Si", 0.4995, 0.8332, 0.0543], ["Si", 0.5001, 0.3336, 0.0541], ["Si", 0.6664, 0.6667, 0.054], ["Si", 0.8335, 0.0003, 0.0542], ["Si", 0.6666, 0.1667, 0.0541], ["Si", 0.8333, 0.5002, 0.0542], ["Si", 0.0001, 0.8336, 0.054], ["Si", 0.9998, 0.3329, 0.0541], ["C", 0.1667, 0.5, 0.0678], ["C", 0.3333, 0.8333, 0.0678], ["C", 0.1667, 1.0, 0.0678], ["C", 0.3333, 0.3333, 0.0678], ["C", 0.5, 0.6667, 0.0678], ["C", 0.5, 0.1667, 0.0678], ["C", 0.6667, 0.5, 0.0678], ["C", 0.8333, 0.8333, 0.0678], ["C", 0.6667, 1.0, 0.0678], ["C", 0.8333, 0.3333, 0.0678], ["C", 0.0, 0.6667, 0.0678], ["C", 0.0, 0.1667, 0.0678], ["Si", 0.1667, 0.5, 0.1087], ["Si", 0.3333, 0.8333, 0.1087], ["Si", 0.1667, 1.0, 0.1087], ["Si", 0.3333, 0.3333, 0.1087], ["Si", 0.5, 0.6667, 0.1087], ["Si", 0.5, 0.1667, 0.1087], ["Si", 0.6667, 0.5, 0.1087], ["Si", 0.8333, 0.8333, 0.1087], ["Si", 0.6667, 1.0, 0.1087], ["Si", 0.8333, 0.3333, 0.1087], ["Si", 0.0, 0.6667, 0.1087], ["Si", 0.0, 0.1667, 0.1087], ["C", 0.1667, 0.6667, 0.1223], ["C", 0.3333, 0.0, 0.1223], ["C", 0.1667, 0.1667, 0.1223], ["C", 0.3333, 0.5, 0.1223], ["C", 0.5, 0.8333, 0.1223], ["C", 0.5, 0.3333, 0.1223], ["C", 0.6667, 0.6667, 0.1223], ["C", 0.8333, 0.0, 0.1223], ["C", 0.6667, 0.1667, 0.1223], ["C", 0.8333, 0.5, 0.1223], ["C", 0.0, 0.8333, 0.1223], ["C", 0.0, 0.3333, 0.1223], ["Si", 0.1667, 0.6667, 0.163], ["Si", 0.3333, 0.0, 0.163], ["Si", 0.1667, 0.1667, 0.163], ["Si", 0.3333, 0.5, 0.163], ["Si", 0.5, 0.8333, 0.163], ["Si", 0.5, 0.3333, 0.163], ["Si", 0.6667, 0.6667, 0.163], ["Si", 0.8333, 0.0, 0.163], ["Si", 0.6667, 0.1667, 0.163], ["Si", 0.8333, 0.5, 0.163], ["Si", 0.0, 0.8333, 0.163], ["Si", 0.0, 0.3333, 0.163], ["C", 1.0, 0.5, 0.1765], ["C", 0.1667, 0.8333, 0.1765], ["C", 0.0, 0.0, 0.1765], ["C", 0.1667, 0.3333, 0.1765], ["C", 0.3333, 0.6667, 0.1765], ["C", 0.3333, 0.1667, 0.1765], ["C", 0.5, 0.5, 0.1765], ["C", 0.6667, 0.8333, 0.1765], ["C", 0.5, 1.0, 0.1765], ["C", 0.6667, 0.3333, 0.1765], ["C", 0.8333, 0.6667, 0.1765], ["C", 0.8333, 0.1667, 0.1765], ["Si", 1.0, 0.5, 0.2174], ["Si", 0.1667, 0.8333, 0.2174], ["Si", 0.0, 0.0, 0.2174], ["Si", 0.1667, 0.3333, 0.2174], ["Si", 0.3333, 0.6667, 0.2174], ["Si", 0.3333, 0.1667, 0.2174], ["Si", 0.5, 0.5, 0.2174], ["Si", 0.6667, 0.8333, 0.2174], ["Si", 0.5, 1.0, 0.2174], ["Si", 0.6667, 0.3333, 0.2174], ["Si", 0.8333, 0.6667, 0.2174], ["Si", 0.8333, 0.1667, 0.2174], ["C", 0.1667, 0.6667, 0.231], ["C", 0.3333, 0.0, 0.231], ["C", 0.1667, 0.1667, 0.231], ["C", 0.3333, 0.5, 0.231], ["C", 0.5, 0.8333, 0.231], ["C", 0.5, 0.3333, 0.231], ["C", 0.6667, 0.6667, 0.231], ["C", 0.8333, 0.0, 0.231], ["C", 0.6667, 0.1667, 0.231], ["C", 0.8333, 0.5, 0.231], ["C", 0.0, 0.8333, 0.231], ["C", 0.0, 0.3333, 0.231], ["H", 0.1667, 0.6667, 0.2541], ["H", 0.3333, 0.0, 0.2541], ["H", 0.1667, 0.1667, 0.2541], ["H", 0.3333, 0.5, 0.2541], ["H", 0.5, 0.8333, 0.2541], ["H", 0.5, 0.3333, 0.2541], ["H", 0.6667, 0.6667, 0.2541], ["H", 0.8333, 0.0, 0.2541], ["H", 0.6667, 0.1667, 0.2541], ["H", 0.8333, 0.5, 0.2541], ["H", 0.0, 0.8333, 0.2541], ["H", 0.0, 0.3333, 0.2541], ["O", 0.8922, 0.6782, 0.851], ["O", 0.605, 0.679, 0.7392], ["Mg", 0.0004, 0.8351, 0.9474], ["O", 0.5083, 0.0062, 0.6264], ["Mg", 0.0416, 0.9991, 0.762], ["O", 0.8348, 0.6685, 0.9646], ["O", 0.6569, 0.1565, 0.6745], ["Mg", 0.8274, 0.3295, 0.6473], ["O", 0.1706, 0.8376, 0.9641], ["O", 0.6698, 0.6663, 0.6778], ["Y", 0.7087, 0.8703, 0.7089], ["O", 0.3394, 0.008, 0.6805], ["Y", 0.1169, 0.3265, 0.882], ["Mg", 0.8698, 0.3573, 0.8318], ["Y", 0.7855, 0.1032, 0.7674], ["Mg", 0.5076, 0.1776, 0.6516], ["Y", 0.5735, 0.0056, 0.8762], ["O", 0.3238, 0.4936, 0.9007], ["O", 0.6407, 0.6404, 0.9149], ["Mg", 0.2325, 0.6501, 0.8317], ["O", 0.0007, 0.9998, 0.6274], ["Mg", 0.6841, 0.5136, 0.9408], ["O", 0.9263, 0.2303, 0.8092], ["O", 0.0676, 0.4906, 0.8541], ["O", 0.0092, 0.8359, 0.904], ["O", 0.5055, 0.8289, 0.681], ["O", 0.8324, 0.9913, 0.6735], ["Mg", 0.3309, 0.9963, 0.8288], ["O", 0.6912, 0.9131, 0.7978], ["O", 0.3241, 0.5032, 0.6799], ["O", 0.9973, 0.3311, 0.9169], ["Y", 0.2681, 0.8686, 0.769], ["O", 0.3364, 0.6606, 0.964], ["O", 0.1655, 0.3311, 0.6282], ["Mg", 0.1574, 0.0016, 0.6522], ["O", 0.7347, 0.9079, 0.8588], ["O", 0.664, 0.3317, 0.6259], ["O", 0.1961, 0.797, 0.8154], ["Y", 0.0011, 0.6138, 0.8877], ["Y", 0.5987, 0.4918, 0.7128], ["Mg", 0.6685, 0.4952, 0.651], ["O", 0.5041, 0.8447, 0.9156], ["Mg", 0.8386, 0.8274, 0.6526], ["Mg", 0.1548, 0.503, 0.9417], ["O", 0.3247, 0.5823, 0.8025], ["O", 0.1759, 0.3436, 0.9645], ["O", 0.4983, 0.4986, 0.9636], ["Mg", 0.9877, 0.7238, 0.812], ["O", 0.1594, 0.8318, 0.6266], ["Mg", 0.3259, 0.1935, 0.7645], ["O", 0.0022, 0.3248, 0.6805], ["Mg", 0.0136, 0.1784, 0.944], ["O", 0.8539, 0.5016, 0.805], ["Mg", 0.3311, 0.6625, 0.7085], ["Mg", 0.8847, 0.502, 0.7629], ["O", 0.946, 0.877, 0.7971], ["Mg", 0.5021, 0.9954, 0.7038], ["Y", 0.7888, 0.7586, 0.8819], ["Mg", 0.3331, 0.1682, 0.7016], ["Y", 0.1236, 0.3893, 0.7811], ["O", 0.9947, 0.4894, 0.9646], ["Mg", 0.447, 0.5753, 0.7669], ["O", 0.4851, 0.9985, 0.9647], ["Mg", 0.156, 0.4885, 0.654], ["O", 0.4961, 0.3311, 0.6759], ["Mg", 0.3303, 0.3207, 0.9412], ["O", 0.008, 0.827, 0.6752], ["Mg", 0.6805, 0.0063, 0.6505], ["Mg", 0.9817, 0.6485, 0.6533], ["Mg", 0.5069, 0.1798, 0.9435], ["Y", 0.1216, 0.8031, 0.7105], ["Mg", 0.8371, 0.3362, 0.9396], ["O", 0.3708, 0.0301, 0.8692], ["O", 0.831, 0.662, 0.6272], ["O", 0.1801, 0.1768, 0.6783], ["Y", 0.3317, 0.8307, 0.6521], ["O", 0.6135, 0.6078, 0.7955], ["O", 0.1618, 0.1944, 0.9147], ["O", 0.8233, 0.4755, 0.6748], ["O", 0.6696, 0.0645, 0.7288], ["Y", 0.9091, 0.0269, 0.8261], ["O", 0.3432, 0.1728, 0.9643], ["Mg", 0.7064, 0.5413, 0.8247], ["O", 0.6721, 0.3398, 0.9642], ["O", 0.8379, 0.1693, 0.6267], ["Y", 0.1772, 0.3344, 0.7107], ["O", 0.4094, 0.7743, 0.8544], ["O", 0.3723, 0.0808, 0.7912], ["O", 0.998, 0.0042, 0.964], ["O", 0.6421, 0.1493, 0.9161], ["O", 0.0437, 0.7049, 0.7554], ["O", 0.7304, 0.4244, 0.7353], ["O", 0.5952, 0.5761, 0.8554], ["O", 0.2675, 0.515, 0.7424], ["Mg", 0.506, 0.6593, 0.6539], ["Y", 0.189, 0.0476, 0.8889], ["Mg", 0.496, 0.4829, 0.8911], ["O", 0.385, 0.3223, 0.7312], ["Mg", 0.5252, 0.6833, 0.9426], ["O", 0.3319, 0.162, 0.6277], ["O", 0.1918, 0.6719, 0.9134], ["O", 0.3452, 0.8352, 0.7286], ["O", 0.0028, 0.4988, 0.6274], ["O", 0.1483, 0.208, 0.7723], ["Mg", 0.3556, 0.6875, 0.8925], ["Mg", 0.6471, 0.0004, 0.9437], ["Mg", 0.9974, 0.1603, 0.6543], ["O", 0.167, 0.6623, 0.6802], ["Y", 0.5514, 0.7244, 0.8275], ["O", 0.4992, 0.498, 0.6276], ["O", 0.4874, 0.3158, 0.9116], ["O", 0.8303, 0.1623, 0.9636], ["O", 0.8591, 0.9642, 0.7468], ["O", 0.94, 0.3379, 0.7512], ["Mg", 0.3359, 0.335, 0.6514], ["O", 0.3328, 0.6551, 0.6273], ["O", 0.2063, 0.0081, 0.7393], ["Y", 0.8092, 0.3099, 0.7076], ["O", 0.807, 0.4749, 0.9102], ["Mg", 0.3226, 0.8177, 0.9435], ["Mg", 0.7481, 0.7861, 0.7735], ["Mg", 0.6507, 0.3046, 0.8908], ["O", 0.7022, 0.2327, 0.8563], ["O", 0.0888, 0.1212, 0.8573], ["O", 0.6632, 0.847, 0.9649], ["O", 0.6611, 0.8284, 0.6276]]}, "definitions": "The barrier for holes is the channel's valence edge less the insulator's, and that for electrons is the insulator's conduction edge less the channel's. By our own rule, the glass's valence edge passes over one filled level for every 20 anions, which in oxides usually puts it 0.2 to 0.7 eV under the highest, and with nitrogen can put it further. Its conduction edge passes over up to as many empty levels that are spread over fewer than ten atoms.", "run_times": ["r²SCAN and HSE06 on the channel's crystal (8 atoms): 8 s on 16 vCPUs (Intel Xeon).", "melt, quench and vibrations of the glass with PET-MAD, 6 runs (116 atoms): 1,567 to 2,259 s each on 4 vCPUs (AMD EPYC).", "r²SCAN relaxation of the glass in the DFT code, 6 runs (116 atoms): 139 to 597 s each on 16 vCPUs (AMD EPYC, Intel Xeon).", "levels of the glass in the DFT code, once with HSE06 and twice with dielectric-dependent PBE0, 6 runs (116 atoms): 293 to 658 s each on 16 vCPUs (AMD EPYC, Intel Xeon).", "melt and quench of the insulator on the channel with PET-MAD, 10 runs (294 atoms): 910 to 2,011 s each on 16 vCPUs (AMD EPYC, Intel Xeon).", "r²SCAN relaxation of the stack in the DFT code, 10 runs (390 atoms): 191 to 438 s each on 16 vCPUs (AMD EPYC, Intel Xeon)."]}